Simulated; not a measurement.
{"material": "amorphous SiO₂/largely crystalline HfO₂ with an oxide layer of 50% Mg and 50% Zr", "family": "dipole layers between amorphous silica and largely crystalline hafnia", "design": {"dopant": "Zr", "codopant": "Mg", "share": 50}, "added_cations_1e14_per_cm2": {"Mg": 3.63, "Zr": 3.63}, "method": "Learned potentials made this structure. NEP89 quenched the two films, and PET-MAD relaxed them, and then, with every mass set to 25 u, melted the middle of the stack at 5000 K, held it at 3200 K for 4.5 ps, cooled it to 1400 K in 9 ps and then to 100 K, and relaxed it. r²SCAN at 500 eV (PAW, Γ point, dipole correction) then relaxed it for up to 12 steps, towards 0.12 eV/Å. Atoms tagged 0 stayed where the potentials put them, and those tagged 2 moved as one body. The undoped stacks' and crystalline oxides' values were calculated beforehand in the DFT code, with the same PAW files. A threshold shift is the vacuum step of a blank, which is the same stack with a layer of HfO₂, less this stack's.", "check_against_measurements": "This method missed its check: for six elements, differences between mean shifts were 0.32 V off, where 0.25 was allowed and predicting no change gives 0.44. That supports a large change's direction, and not its size. The other quantities are unchecked. No measured shift was compared for Zr.", "limits": "There is no silicon channel, gate metal or fixed charge, and the layer was put at the interface by hand. The potentials have no explicit long-range electrostatics. PET-MAD's energies favour large dipoles more than r²SCAN's do, so it probably exaggerates differences between layers. The slab's free faces can set its gap. The melt's height is fixed by an assumed volume for each oxide, which the added thickness mostly repeats.", "note": "This is one small glass. Its step scatters from glass to glass by 0.6 to 1.2 V, depending on the layer, so only the mean of many is a prediction. A state's shares are as the DFT code divides it among the atoms, and another division would give other shares.", "zero_of_the_shifts": "The blank only adds HfO₂ to HfO₂, which should shift nothing, yet its vacuum step lies 0.26 ± 0.05 V from that of the stack with no layer, for an unknown cause. So the zero of these shifts is unsure by about that much, and those from the blank were mostly more negative than the measured ones. This layer's mean shift is negative from the blank and positive from the stack with no layer, so the calculation doesn't show which way it moves a threshold.", "threshold_shift_of_all_cells_V": {"mean": -0.186, "standard_error": 0.068, "cells": 127, "mean_from_the_stack_with_no_layer": 0.075}, "r2SCAN": {"vacuum_step_hafnia_less_silica_eV": -1.876, "slab_gap_eV": 3.66, "highest_filled_state_shares": {"O": 0.93, "Si": 0.04, "Hf": 0.02, "Zr": 0.0, "Mg": 0.01}, "lowest_empty_state_shares": {"O": 0.4, "Si": 0.0, "Hf": 0.6, "Zr": 0.0, "Mg": 0.0}, "threshold_shift_V": 0.507, "largest_force_left_eV_per_angstrom": 0.043, "dopants": {"Mg": {"effective_coordination_number": 4.03, "oxygen_bond_angstrom": 2.007, "share_of_its_oxygens_on_Si": 0.85, "share_of_its_oxygens_on_Hf": 0.38}, "Zr": {"effective_coordination_number": 5.02, "oxygen_bond_angstrom": 2.055, "share_of_its_oxygens_on_Si": 0.53, "share_of_its_oxygens_on_Hf": 0.53}}, "Si_O_Si_bridges": 37, "oxygens_on_one_Si": 22, "O_O_bonds": 0}, "structure_from_the_learned_potentials": {"cell_angstrom": [10.5, 10.5, 29.0], "elements": "O O Si O O O O Si Si O O Si O O O Si O O Si Si Si O O Si O O O Si O O Si Si O O O O O Si Si O O O Si Si O O Si O O Si O O O O O O O O O Si O Si Si O O O O Si Si O O Si Hf O O O Hf Hf O O O Hf O Hf O Hf Hf O O Hf Hf O O O O Hf O O O O Hf Hf O Hf Hf O O O O O O O O O Hf Hf Hf Hf O O O O O Hf O O Hf O O O O Hf O O O Hf Hf O O O Hf O O O O Zr O O O O O O Mg Zr O O O O Mg Zr Mg Mg Zr O", "tags": "10001011101011000110110111110011001110110101000100010101111001010000100011221212111121222222212221121212211211221112122212211111111212221122122111111111111111111111", "positions_angstrom": [[10.324, 2.456, 11.67], [0.514, 7.755, 8.223], [7.578, 5.099, 6.261], [5.448, 2.96, 7.615], [9.641, 9.923, 12.253], [6.96, 9.418, 6.044], [8.405, 7.471, 11.764], [9.146, 8.538, 16.377], [2.891, 0.382, 9.759], [1.35, 4.02, 5.677], [3.234, 7.787, 11.143], [0.034, 3.964, 6.661], [1.583, 0.991, 10.476], [1.752, 9.3, 12.604], [3.249, 5.728, 5.907], [6.077, 6.374, 8.515], [7.47, 6.648, 5.687], [9.612, 6.211, 9.752], [1.385, 2.066, 11.681], [3.808, 7.034, 6.671], [3.832, 3.81, 11.353], [4.509, 2.754, 12.354], [5.039, 7.69, 5.842], [5.75, 1.65, 15.484], [1.372, 6.304, 12.456], [8.156, 9.385, 10.06], [7.562, 1.315, 10.723], [7.738, 4.315, 13.116], [6.71, 7.757, 7.948], [0.316, 5.029, 7.853], [7.931, 0.374, 9.453], [3.242, 9.123, 12.023], [4.504, 6.445, 8.045], [2.979, 3.756, 7.748], [10.17, 8.587, 15.098], [3.801, 10.297, 11.015], [8.334, 4.885, 11.698], [4.164, 3.02, 8.572], [8.288, 6.192, 10.725], [2.331, 0.384, 18.082], [4.05, 3.232, 5.424], [1.839, 6.04, 9.812], [5.555, 2.891, 6.009], [8.33, 9.069, 11.655], [9.461, 0.794, 8.855], [3.743, 1.508, 8.981], [9.966, 0.881, 7.326], [4.227, 9.08, 13.349], [0.534, 10.145, 7.013], [2.902, 4.169, 6.157], [2.411, 9.718, 8.752], [6.763, 6.283, 10.021], [6.595, 4.036, 5.497], [2.26, 3.36, 11.269], [0.008, 2.388, 7.049], [4.957, 8.992, 15.749], [2.342, 9.846, 15.208], [6.422, 5.032, 13.546], [3.729, 5.386, 11.668], [0.559, 6.25, 8.864], [9.084, 4.483, 6.095], [3.58, 8.84, 14.895], [1.488, 8.949, 7.667], [4.578, 3.781, 9.912], [8.576, 0.774, 6.515], [6.12, 1.372, 5.834], [6.996, 5.216, 7.796], [7.029, 0.372, 6.77], [2.474, 6.357, 11.286], [2.605, 8.134, 6.781], [6.599, 0.377, 8.394], [6.583, 7.89, 6.324], [1.575, 2.379, 18.06], [2.844, 9.08, 19.965], [6.42, 5.598, 23.568], [1.5, 0.35, 21.762], [4.339, 3.932, 19.425], [2.612, 9.097, 22.044], [7.153, 9.789, 12.51], [9.277, 3.848, 21.563], [7.677, 9.07, 15.842], [1.905, 5.655, 17.968], [9.641, 1.172, 14.302], [9.411, 3.686, 19.427], [3.977, 2.1, 23.532], [1.504, 8.951, 18.415], [0.025, 0.346, 23.149], [4.03, 0.351, 21.568], [9.226, 2.1, 23.523], [2.614, 2.1, 22.052], [7.861, 5.597, 22.04], [9.224, 5.602, 23.519], [6.421, 9.093, 23.568], [2.757, 2.25, 19.922], [1.168, 2.098, 23.576], [5.276, 0.344, 23.153], [4.028, 3.847, 21.568], [0.671, 4.218, 18.777], [0.544, 2.484, 16.373], [6.747, 3.845, 21.761], [4.407, 7.451, 19.416], [5.275, 7.345, 23.146], [3.04, 4.498, 14.291], [5.275, 3.846, 23.154], [7.863, 2.097, 22.045], [5.894, 3.877, 18.05], [2.969, 5.622, 19.875], [1.498, 3.848, 21.762], [5.456, 5.699, 19.528], [6.096, 7.586, 18.158], [9.275, 7.346, 21.556], [6.748, 0.346, 21.758], [0.635, 7.052, 18.741], [8.457, 5.597, 19.703], [8.898, 1.387, 12.35], [0.023, 3.848, 23.151], [6.227, 9.422, 17.326], [2.611, 5.599, 22.046], [1.167, 5.6, 23.57], [9.279, 0.351, 21.561], [8.083, 8.991, 19.937], [4.026, 7.345, 21.562], [6.42, 2.094, 23.572], [3.868, 0.488, 19.498], [8.061, 2.095, 19.894], [10.451, 1.788, 19.119], [9.238, 0.152, 19.401], [5.261, 1.958, 19.479], [3.018, 7.496, 17.918], [1.783, 1.504, 13.172], [0.174, 9.257, 19.878], [0.022, 7.347, 23.143], [7.706, 0.223, 18.046], [1.494, 7.348, 21.751], [3.978, 9.096, 23.518], [7.861, 9.096, 22.038], [6.797, 5.725, 17.781], [5.131, 9.526, 19.063], [6.745, 7.347, 21.751], [1.169, 9.094, 23.568], [9.317, 7.474, 19.401], [9.227, 9.098, 23.513], [3.976, 5.6, 23.523], [5.876, 5.774, 16.197], [8.513, 3.56, 17.628], [1.796, 5.916, 14.405], [8.694, 7.226, 17.356], [8.977, 4.22, 14.268], [3.056, 7.324, 14.887], [7.259, 2.172, 15.928], [3.05, 3.873, 17.824], [4.704, 2.824, 15.291], [5.956, 1.416, 12.297], [6.846, 2.129, 18.123], [5.427, 0.878, 16.937], [9.992, 9.427, 17.531], [5.766, 0.722, 14.19], [7.472, 2.661, 12.946], [5.034, 4.756, 14.817], [9.233, 2.783, 15.586], [3.279, 2.584, 13.969], [6.3, 9.334, 14.181], [0.653, 10.089, 14.026], [1.032, 5.653, 16.216]]}, "structure_after_r2SCAN": {"cell_angstrom": [10.5, 10.5, 29.0], "elements": "O O Si O O O O Si Si O O Si O O O Si O O Si Si Si O O Si O O O Si O O Si Si O O O O O Si Si O O O Si Si O O Si O O Si O O O O O O O O O Si O Si Si O O O O Si Si O O Si Hf O O O Hf Hf O O O Hf O Hf O Hf Hf O O Hf Hf O O O O Hf O O O O Hf Hf O Hf Hf O O O O O O O O O Hf Hf Hf Hf O O O O O Hf O O Hf O O O O Hf O O O Hf Hf O O O Hf O O O O Zr O O O O O O Mg Zr O O O O Mg Zr Mg Mg Zr O", "tags": "10001011101011000110110111110011001110110101000100010101111001010000100011221212111121222222212221121212211211221112122212211111111212221122122111111111111111111111", "positions_angstrom": [[10.258, 2.538, 11.554], [0.514, 7.755, 8.223], [7.578, 5.099, 6.261], [5.448, 2.96, 7.615], [9.593, 10.037, 12.214], [6.96, 9.418, 6.044], [8.416, 7.53, 11.75], [8.996, 8.859, 16.225], [2.857, 0.408, 9.74], [1.35, 4.02, 5.677], [3.238, 7.873, 11.126], [0.034, 3.964, 6.661], [1.535, 1.049, 10.399], [1.698, 9.394, 12.563], [3.249, 5.728, 5.907], [6.077, 6.374, 8.515], [7.47, 6.648, 5.687], [9.619, 6.242, 9.746], [1.32, 2.152, 11.57], [3.808, 7.034, 6.671], [3.774, 3.892, 11.295], [4.41, 2.84, 12.319], [5.039, 7.69, 5.842], [5.601, 1.887, 15.372], [1.304, 6.454, 12.333], [8.123, 9.42, 10.06], [7.52, 1.365, 10.678], [7.632, 4.425, 13.024], [6.71, 7.757, 7.948], [0.316, 5.029, 7.853], [7.922, 0.397, 9.436], [3.195, 9.203, 12.012], [4.504, 6.445, 8.045], [2.979, 3.756, 7.748], [10.021, 8.786, 14.962], [3.755, 10.378, 11.018], [8.3, 4.939, 11.631], [4.164, 3.02, 8.572], [8.284, 6.262, 10.694], [2.166, 0.798, 17.909], [4.05, 3.232, 5.424], [1.878, 6.074, 9.754], [5.555, 2.891, 6.009], [8.294, 9.13, 11.656], [9.461, 0.794, 8.855], [3.743, 1.508, 8.981], [9.966, 0.881, 7.326], [4.149, 9.194, 13.352], [0.534, 10.145, 7.013], [2.902, 4.169, 6.157], [2.411, 9.718, 8.752], [6.752, 6.327, 10.018], [6.595, 4.036, 5.497], [2.204, 3.443, 11.167], [0.008, 2.388, 7.049], [4.832, 9.229, 15.743], [2.204, 9.919, 15.203], [6.288, 5.108, 13.413], [3.689, 5.46, 11.63], [0.559, 6.25, 8.864], [9.084, 4.483, 6.095], [3.483, 8.95, 14.892], [1.488, 8.949, 7.667], [4.574, 3.824, 9.889], [8.576, 0.774, 6.515], [6.12, 1.372, 5.834], [6.996, 5.216, 7.796], [7.029, 0.372, 6.77], [2.465, 6.45, 11.225], [2.605, 8.134, 6.781], [6.599, 0.377, 8.394], [6.583, 7.89, 6.324], [1.408, 2.788, 17.932], [2.655, 9.49, 19.774], [6.227, 6.016, 23.386], [1.308, 0.768, 21.58], [4.156, 4.325, 19.252], [2.419, 9.515, 21.862], [7.11, 9.848, 12.497], [9.084, 4.267, 21.381], [7.539, 9.423, 15.725], [1.712, 6.058, 17.81], [9.568, 1.343, 14.232], [9.22, 4.103, 19.248], [3.784, 2.518, 23.35], [1.348, 9.355, 18.2], [-0.168, 0.765, 22.967], [3.838, 0.769, 21.386], [9.033, 2.518, 23.341], [2.422, 2.518, 21.871], [7.668, 6.016, 21.858], [9.031, 6.021, 23.337], [6.228, 9.511, 23.386], [2.586, 2.642, 19.754], [0.975, 2.516, 23.394], [5.083, 0.763, 22.971], [3.835, 4.265, 21.387], [0.498, 4.624, 18.639], [0.405, 2.814, 16.236], [6.554, 4.264, 21.579], [4.224, 7.829, 19.25], [5.082, 7.763, 22.964], [2.838, 4.65, 14.206], [5.082, 4.264, 22.972], [7.67, 2.515, 21.864], [5.696, 4.257, 17.867], [2.778, 6.04, 19.704], [1.305, 4.266, 21.58], [5.264, 6.066, 19.368], [5.932, 7.93, 18.03], [9.082, 7.765, 21.375], [6.555, 0.765, 21.576], [0.46, 7.47, 18.552], [8.272, 6.002, 19.539], [8.84, 1.497, 12.288], [-0.17, 4.266, 22.969], [6.125, 9.769, 17.258], [2.418, 6.018, 21.864], [0.974, 6.019, 23.388], [9.086, 0.77, 21.379], [7.905, 9.404, 19.746], [3.833, 7.764, 21.38], [6.227, 2.512, 23.39], [3.711, 0.872, 19.305], [7.87, 2.524, 19.732], [10.271, 2.209, 18.97], [9.09, 0.567, 19.239], [5.082, 2.358, 19.326], [2.849, 7.894, 17.733], [1.693, 1.609, 13.077], [0.002, 9.664, 19.68], [-0.17, 7.766, 22.961], [7.585, 0.646, 17.885], [1.301, 7.766, 21.569], [3.785, 9.514, 23.336], [7.668, 9.515, 21.856], [6.634, 6.081, 17.603], [4.992, 9.889, 18.977], [6.552, 7.765, 21.569], [0.976, 9.513, 23.386], [9.153, 7.886, 19.24], [9.034, 9.517, 23.332], [3.783, 6.019, 23.342], [5.78, 6.13, 15.982], [8.319, 3.947, 17.463], [1.643, 6.103, 14.297], [8.524, 7.58, 17.218], [8.87, 4.42, 14.174], [3.014, 7.414, 14.837], [7.093, 2.447, 15.805], [2.871, 4.281, 17.657], [4.559, 3.061, 15.186], [5.881, 1.552, 12.224], [6.664, 2.522, 17.98], [5.254, 1.173, 16.853], [9.84, 9.802, 17.328], [5.636, 0.908, 14.118], [7.412, 2.766, 12.881], [4.878, 4.996, 14.694], [9.089, 2.983, 15.463], [3.138, 2.747, 13.89], [6.172, 9.52, 14.139], [0.578, 10.243, 13.937], [0.805, 5.961, 16.085]]}, "run_times": ["melt and quench of 2 cells with the learned potential PET-MAD, 64 runs (164 atoms): 2,145 to 4,724 s each on 4 vCPUs (AMD EPYC, Intel Xeon).", "r²SCAN relaxation, 127 runs (164 atoms): 98 to 1,416 s each on 16 vCPUs (AMD EPYC, Intel Xeon).", "HSE06 single point, 4 runs (164 atoms): 370 to 740 s each on 16 vCPUs (AMD EPYC, Intel Xeon)."]}